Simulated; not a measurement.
{"material": "amorphous Al₂Zr₂O₇ on 3C-SiC", "family": "amorphous insulators on silicon, germanium and other cubic channels", "design": {"channel": "3C-SiC", "host": "Al", "guest": "Zr", "share": 0.5, "nitrogen": 0}, "what": "one cell of amorphous Al₂Zr₂O₇", "formula": "Al20Zr20O70", "method": "Quenched from the melt with the learned potential PET-MAD, which also gave the vibrations, and relaxed with its cell in r²SCAN (our DFT code). The gap with vibrations is from one snapshot, so its difference from the gap at rest is noisy. A gap is at Γ. It passes over one filled level for every 20 anions, and up to as many empty ones that are spread over fewer than ten atoms. The optical permittivity is from r²SCAN in VASP.", "check_against_measurements": {"summary": "This method failed its check, against internal photoemission from one group on 12 channels and photoemission from seven groups on silicon. Between channels, a change in the insulator's conduction edge over the channel's valence edge was 0.68 eV off (root mean square), where 0.5 was allowed and predicting no change gives 0.70. A change of insulator was 0.69 eV off for electrons, against 0.64, and 0.87 for holes, against 0.92. Without silica, both were about twice as far off as predicting no change. Against internal photoemission, the conduction edges of insulators other than silica lay 0.5 eV too low on silicon, on average, and 0.5 eV too high on germanium. Barriers for holes were 0.7 eV too high on average, and Al₂O₃'s and HfO₂'s on silicon 0.9 to 2.3 eV too high. Nine of the alloy channels weren't compared, SiGe among them. The channel's gap, which the barrier for electrons subtracts, is unchecked, as are the density, the permittivity and the bonds.", "properties": {}}, "caveats": ["By our own rule, a cell is partly crystallised if its cations' strongest Bragg peak is over half a perfect crystal's. Glassy ones have 0.15 to 0.4 of it, and some lie between.", "The hybrid's gaps of these glasses can miss those of real films by about 2 eV either way. Silica's is 9.9 eV against a measured 8.9 (Afanas'ev and Stesmans, 2000)."], "quench_ps": 13.8, "partly_crystallised": false, "density_g_cm3": 4.163, "optical_permittivity_zz": 3.612, "gap_ev": {"r2scan": 4.289, "hse06": 5.397, "dielectric_dependent_pbe0": 6.432, "dielectric_dependent_pbe0_with_vibrations": 6.306}, "cations": {"Al": {"anions_around": 4.35, "median_bond_angstrom": 1.788}, "Zr": {"anions_around": 6.25, "median_bond_angstrom": 2.123}}, "largest_force_left_ev_angstrom": 0.035, "structure_from_learned_potential": {"lattice_angstrom": [[11.213, 0.0, 0.0], [0.0, 11.213, 0.0], [0.0, 0.0, 11.213]], "sites_fractional": [["O", 0.8778, 0.0915, 0.8315], ["Zr", 0.0266, 0.0406, 0.7523], ["O", 0.7845, 0.2361, 0.6515], ["O", 0.5164, 0.6219, 0.8294], ["O", 0.3566, 0.3633, 0.0039], ["Zr", 0.2522, 0.2144, 0.946], ["Zr", 0.8086, 0.0256, 0.9975], ["Zr", 0.1825, 0.2918, 0.2304], ["Zr", 0.7287, 0.2228, 0.8206], ["O", 0.1342, 0.1775, 0.6408], ["Al", 0.4972, 0.159, 0.722], ["O", 0.0881, 0.7477, 0.4835], ["O", 0.8674, 0.6882, 0.1335], ["O", 0.2408, 0.704, 0.1647], ["O", 0.6542, 0.6209, 0.2502], ["O", 0.2867, 0.8549, 0.4939], ["Al", 0.8474, 0.1401, 0.5421], ["O", 0.7917, 0.3898, 0.2285], ["O", 0.0018, 0.3123, 0.2526], ["O", 0.3087, 0.6843, 0.9248], ["Al", 0.7722, 0.7576, 0.0146], ["Al", 0.3912, 0.731, 0.7962], ["Al", 0.4836, 0.2394, 0.2833], ["O", 0.4292, 0.7235, 0.3052], ["O", 0.4666, 0.5851, 0.1064], ["O", 0.2942, 0.6003, 0.4968], ["O", 0.9536, 0.0383, 0.5914], ["Al", 0.5773, 0.0706, 0.4937], ["O", 0.1491, 0.0661, 0.9025], ["O", 0.5834, 0.9102, 0.4469], ["Zr", 0.3033, 0.4334, 0.4365], ["Al", 0.9599, 0.8162, 0.1399], ["O", 0.1425, 0.3495, 0.4223], ["O", 0.4842, 0.8624, 0.1574], ["O", 0.1257, 0.0984, 0.3954], ["Zr", 0.7052, 0.0057, 0.2663], ["O", 0.7702, 0.8298, 0.3436], ["Al", 0.7793, 0.489, 0.9326], ["O", 0.6205, 0.6893, 0.4913], ["O", 0.502, 0.0178, 0.6298], ["Al", 0.9582, 0.6613, 0.4895], ["O", 0.9384, 0.2556, 0.4815], ["O", 0.3489, 0.1768, 0.77], ["O", 0.5402, 0.3737, 0.3593], ["Zr", 0.1416, 0.9245, 0.3909], ["Al", 0.3321, 0.8267, 0.1887], ["Al", 0.0898, 0.2122, 0.4939], ["Al", 0.2223, 0.7238, 0.5638], ["O", 0.7456, 0.4049, 0.8073], ["O", 0.6216, 0.7328, 0.0441], ["O", 0.6376, 0.0164, 0.081], ["Zr", 0.598, 0.6145, 0.6576], ["O", 0.4214, 0.1336, 0.9948], ["Al", 0.6036, 0.3545, 0.5059], ["Zr", 0.9096, 0.411, 0.3794], ["O", 0.9673, 0.5083, 0.5357], ["O", 0.8997, 0.4163, 0.9983], ["O", 0.2434, 0.4585, 0.2291], ["O", 0.6884, 0.8331, 0.6732], ["O", 0.0547, 0.8329, 0.0156], ["O", 0.7551, 0.3971, 0.4772], ["O", 0.8975, 0.6043, 0.3535], ["O", 0.9712, 0.0887, 0.0648], ["Zr", 0.2806, 0.5625, 0.0792], ["Al", 0.7203, 0.8177, 0.5031], ["O", 0.5424, 0.2907, 0.1437], ["O", 0.1963, 0.3422, 0.8212], ["O", 0.9747, 0.3656, 0.7519], ["O", 0.8072, 0.1292, 0.2186], ["O", 0.5528, 0.2706, 0.8445], ["Zr", 0.631, 0.4437, 0.2032], ["O", 0.3187, 0.3513, 0.5834], ["Al", 0.7937, 0.6887, 0.2755], ["Zr", 0.1284, 0.7279, 0.8744], ["O", 0.7764, 0.5924, 0.6788], ["O", 0.0158, 0.8609, 0.7719], ["Zr", 0.9096, 0.2596, 0.1069], ["O", 0.5555, 0.2172, 0.5703], ["O", 0.0985, 0.3103, 0.0339], ["O", 0.8197, 0.8934, 0.1221], ["O", 0.8649, 0.7658, 0.5602], ["Zr", 0.8588, 0.7507, 0.7533], ["O", 0.2368, 0.739, 0.7212], ["O", 0.1252, 0.5706, 0.9821], ["Al", 0.5585, 0.6039, 0.9761], ["O", 0.0368, 0.8982, 0.2438], ["Zr", 0.4573, 0.7851, 0.4675], ["O", 0.3018, 0.9145, 0.0421], ["O", 0.7371, 0.0664, 0.4628], ["O", 0.7674, 0.2118, 0.9963], ["O", 0.7985, 0.8642, 0.8976], ["O", 0.6478, 0.4783, 0.0189], ["Zr", 0.4788, 0.9645, 0.0033], ["Al", 0.49, 0.2791, 0.9922], ["Zr", 0.8472, 0.4225, 0.6504], ["Al", 0.2503, 0.2689, 0.6928], ["O", 0.0009, 0.6276, 0.7975], ["Al", 0.578, 0.927, 0.7349], ["O", 0.2211, 0.1484, 0.1251], ["O", 0.5498, 0.4623, 0.6003], ["O", 0.4748, 0.8688, 0.8434], ["O", 0.7875, 0.642, 0.9049], ["O", 0.3372, 0.2641, 0.3232], ["Zr", 0.1437, 0.9904, 0.0893], ["Al", 0.5367, 0.7119, 0.1856], ["O", 0.2573, 0.9401, 0.2628], ["O", 0.551, 0.1097, 0.3344], ["Zr", 0.0539, 0.4301, 0.8948], ["O", 0.6205, 0.0619, 0.8119], ["O", 0.4541, 0.737, 0.6458]]}, "structure_after_r2scan": {"lattice_angstrom": [[11.5, 0.07, 0.114], [0.07, 10.867, 0.069], [0.114, 0.069, 11.122]], "sites_fractional": [["O", 0.8759, 0.0886, 0.8228], ["Zr", 0.0343, 0.0434, 0.7584], ["O", 0.7761, 0.2303, 0.6464], ["O", 0.5219, 0.625, 0.8308], ["O", 0.3484, 0.37, 0.0011], ["Zr", 0.2425, 0.2201, 0.9424], ["Zr", 0.8212, 0.0297, 0.0021], ["Zr", 0.1884, 0.2554, 0.2697], ["Zr", 0.7253, 0.2197, 0.8202], ["O", 0.1455, 0.1686, 0.6466], ["Al", 0.4961, 0.1916, 0.7334], ["O", 0.0885, 0.7457, 0.4886], ["O", 0.8596, 0.6805, 0.1347], ["O", 0.2424, 0.6916, 0.1744], ["O", 0.6498, 0.6246, 0.2594], ["O", 0.2801, 0.8583, 0.4934], ["Al", 0.8458, 0.1285, 0.5463], ["O", 0.7955, 0.3924, 0.218], ["O", 0.0114, 0.3207, 0.2469], ["O", 0.3113, 0.6752, 0.9265], ["Al", 0.769, 0.7571, 0.0172], ["Al", 0.3904, 0.7265, 0.7949], ["Al", 0.4889, 0.2468, 0.2914], ["O", 0.4271, 0.7317, 0.3177], ["O", 0.4658, 0.5837, 0.1126], ["O", 0.2766, 0.5882, 0.5054], ["O", 0.9765, 0.0514, 0.5788], ["Al", 0.582, 0.0728, 0.4876], ["O", 0.1524, 0.0611, 0.8972], ["O", 0.5541, 0.9505, 0.3758], ["Zr", 0.3061, 0.4307, 0.4367], ["Al", 0.9553, 0.8078, 0.1429], ["O", 0.1522, 0.3307, 0.4455], ["O", 0.472, 0.8604, 0.1523], ["O", 0.1201, 0.1039, 0.385], ["Zr", 0.6966, 0.0048, 0.25], ["O", 0.7686, 0.8415, 0.3444], ["Al", 0.7766, 0.487, 0.9316], ["O", 0.6264, 0.7346, 0.4979], ["O", 0.5075, 0.9739, 0.5938], ["Al", 0.958, 0.6627, 0.4907], ["O", 0.9292, 0.2531, 0.4774], ["O", 0.3507, 0.1784, 0.7727], ["O", 0.5193, 0.3932, 0.3648], ["Zr", 0.1341, 0.9183, 0.3934], ["Al", 0.3291, 0.8175, 0.1989], ["Al", 0.0735, 0.1945, 0.5096], ["Al", 0.2227, 0.7235, 0.5672], ["O", 0.7454, 0.4029, 0.8053], ["O", 0.6207, 0.736, 0.0484], ["O", 0.6342, 0.0159, 0.074], ["Zr", 0.6078, 0.6316, 0.6586], ["O", 0.4128, 0.1361, 0.0015], ["Al", 0.5993, 0.3555, 0.502], ["Zr", 0.904, 0.4111, 0.3694], ["O", 0.9627, 0.5027, 0.5286], ["O", 0.9015, 0.4262, 0.9919], ["O", 0.2537, 0.4307, 0.2412], ["O", 0.6939, 0.8321, 0.6918], ["O", 0.0529, 0.8242, 0.0195], ["O", 0.7477, 0.3941, 0.4615], ["O", 0.8923, 0.613, 0.3558], ["O", 0.9772, 0.0806, 0.0603], ["Zr", 0.2804, 0.5453, 0.0849], ["Al", 0.7426, 0.8459, 0.5112], ["O", 0.536, 0.2979, 0.1461], ["O", 0.1972, 0.351, 0.8075], ["O", 0.9667, 0.3562, 0.7393], ["O", 0.8107, 0.1258, 0.2056], ["O", 0.5513, 0.2847, 0.8555], ["Zr", 0.6348, 0.4447, 0.2063], ["O", 0.3452, 0.3437, 0.5826], ["Al", 0.7858, 0.6944, 0.2799], ["Zr", 0.1356, 0.7213, 0.8813], ["O", 0.7847, 0.5963, 0.6732], ["O", 0.0202, 0.8619, 0.7717], ["Zr", 0.9217, 0.2677, 0.1006], ["O", 0.5535, 0.2139, 0.5787], ["O", 0.0802, 0.2963, 1.0], ["O", 0.8165, 0.8897, 0.1252], ["O", 0.8751, 0.7794, 0.5641], ["Zr", 0.8642, 0.7531, 0.759], ["O", 0.239, 0.7395, 0.7249], ["O", 0.1322, 0.5589, 0.9847], ["Al", 0.556, 0.6071, 0.9802], ["O", 0.0317, 0.884, 0.2501], ["Zr", 0.4628, 0.8224, 0.4719], ["O", 0.297, 0.909, 0.0373], ["O", 0.7375, 0.0211, 0.5052], ["O", 0.7771, 0.2173, 0.9904], ["O", 0.8095, 0.8669, 0.903], ["O", 0.6497, 0.4813, 0.0229], ["Zr", 0.4717, 0.9631, 0.0008], ["Al", 0.4791, 0.2835, 0.9989], ["Zr", 0.84, 0.4179, 0.64], ["Al", 0.2567, 0.2691, 0.6843], ["O", 0.0075, 0.6226, 0.8016], ["Al", 0.5717, 0.9261, 0.7284], ["O", 0.2061, 0.1505, 0.1216], ["O", 0.5749, 0.4701, 0.605], ["O", 0.4693, 0.8705, 0.8396], ["O", 0.7851, 0.6437, 0.9016], ["O", 0.3485, 0.2241, 0.3341], ["Zr", 0.1437, 0.9805, 0.0895], ["Al", 0.5311, 0.7123, 0.1941], ["O", 0.2456, 0.9372, 0.2595], ["O", 0.6058, 0.164, 0.3498], ["Zr", 0.0476, 0.4342, 0.8746], ["O", 0.6005, 0.0731, 0.7892], ["O", 0.4502, 0.7327, 0.6421]]}, "run_times": ["r²SCAN and HSE06 on the channel's crystal in our DFT code (8 atoms): 9 s on 16 vCPUs (AMD EPYC).", "melt, quench and vibrations of the glass with PET-MAD, 6 runs (110 atoms): 1,083 to 4,447 s each on 4 vCPUs (AMD EPYC, Intel Xeon).", "r²SCAN relaxation of the glass in our DFT code, 6 runs (110 atoms): 102 to 348 s each on 16 vCPUs (AMD EPYC, Intel Xeon).", "levels of the glass in our DFT code, once with HSE06 and twice with dielectric-dependent PBE0, 6 runs (110 atoms): 188 to 1,112 s each on 16 vCPUs (AMD EPYC, Intel Xeon).", "melt and quench of the insulator on the channel with PET-MAD, 10 runs (238 atoms): 722 to 1,669 s each on 16 vCPUs (AMD EPYC, Intel Xeon).", "r²SCAN relaxation of the stack in our DFT code, 10 runs (238 atoms): 78 to 240 s each on 16 vCPUs (AMD EPYC, Intel Xeon)."]}